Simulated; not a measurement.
{"formula": "C14H12BClN2O2", "space_group": "C2/m", "property": "effective masses", "method": {"name": "r²SCAN+rVV10 without spin–orbit coupling or phonons, as the bare bands' conductivity masses, averaged over each edge's carriers at 300 K", "program": "The DFT code and BoltzTraP2 26.3.1"}, "notes": ["A carrier's mass is the harmonic mean over directions.", "The distance to the next band is the least at one k-point, among the states within 0.1 eV of the edge.", "A density-of-states mass gives the effective density of states at 300 K, and can lie under the conductivity mass where a band isn't parabolic.", "Values are capped at 50 mₑ. A heavier mass is only rough, and the interpolation's noise can make it far too light.", "Coordinates of k are in the reciprocal axes of the conventional cell.", "The remaining notes are on the crystal's structure and ground state.", "In a crystal of molecules, the gap in r²SCAN+rVV10 was typically 35 to 45% narrower than by G₀W₀ in our tests."], "caution": "The crystal's structure or ground state is in some doubt; see the notes after the results.", "structure": {"cell": {"a": 11.872, "b": 11.516, "c": 9.467, "beta": 97.77}, "sites": [["C", "4i", 0.0767, 0, 0.2232], ["C", "4i", 0.1254, 0, 0.0941], ["C", "4i", 0.2948, 0, 0.5604], ["C", "4i", 0.3789, 0, 0.2989], ["C", "8j", 0.0534, 0.1082, 0.2826], ["C", "8j", 0.0787, 0.2081, 0.2149], ["C", "8j", 0.1265, 0.1991, 0.0873], ["C", "8j", 0.1418, 0.3946, 0.638], ["C", "8j", 0.1833, 0.3962, 0.5077], ["H", "8j", 0.0151, 0.1108, 0.3803], ["H", "8j", 0.0634, 0.2933, 0.2562], ["H", "8j", 0.1287, 0.3131, 0.6909], ["H", "8j", 0.1458, 0.2775, 0.0315], ["H", "8j", 0.1999, 0.3147, 0.4572], ["H", "8j", 0.196, 0.099, 0.8588], ["B", "4i", 0.2453, 0, 0.7061], ["O", "8j", 0.224, 0.1046, 0.7646], ["N", "8j", 0.1491, 0.0997, 0.0281], ["Cl", "4i", 0.4314, 0, 0.1357]], "relaxed_in": "r²SCAN+rVV10", "starting_structure": "a measured one from the Crystallography Open Database"}, "values": {"electron_mass_mₑ": 27, "electron_masses_by_direction_mₑ": {"along b": 10, "at 5° from c": "over 50", "at 5° from the normal to the bc plane": "over 50"}, "electron_density_of_states_mass_mₑ": 14, "effective_density_of_conduction_states_at_300_K_per_cm3": 1.4e+21, "conduction_bottom_at": "zone-boundary point k = (0.5, 0.5, −0.5)", "distance_to_the_next_conduction_band_eV": 0.54, "hole_mass_mₑ": 27, "hole_masses_by_direction_mₑ": {"at 2° from c": 10, "at 2° from the normal to the bc plane": "over 50", "along b": "over 50"}, "hole_density_of_states_mass_mₑ": 18, "effective_density_of_valence_states_at_300_K_per_cm3": 1.9e+21, "valence_top_at": "near k = (0.62, 0, 0.23)", "distance_to_the_next_valence_band_eV": 0.0}, "ground_state": {"method": "r²SCAN+rVV10", "program": "dft", "energy_above_hull_meV_per_atom": 247, "magnetic_order": "none"}, "notes_on_the_results": {"notes": ["The conduction band comes within 0.02 eV of its bottom at a point near k = (0.33, 0.6, −0.25) too.", "Electrons, whose edge lies at the zone-boundary point k = (0.5, 0.5, −0.5): 10.3 mₑ along b, 100 at 5° from c and 190 at 5° from the normal to the bc plane, with a harmonic mean of 26.7. Their band comes within 0.02 eV of that edge at a point near k = (0.33, 0.6, −0.25), where the gap counts as direct. Their density-of-states mass, with all bands and valleys, is 14.5 mₑ. At the edge's own wavevector, the next band lies 0.59 eV higher. Among the states within 0.1 eV of the edge, that vertical distance falls to about 0.54 eV.", "The valence band comes within 0.02 eV of its top at a point near k = (0.33, 0.6, −0.25) too.", "Holes, whose edge lies at a point near k = (0.62, 0, 0.23): 10.5 mₑ at 2° from c, 72 at 2° from the normal to the bc plane and 270 along b, with a harmonic mean of 26.6. Their band comes within 0.02 eV of that edge at a point near k = (0.33, 0.6, −0.25), where the gap counts as direct. Their density-of-states mass, with all bands and valleys, is 17.8 mₑ. At the edge's own wavevector, the next band lies 0.15 eV lower. Among the states within 0.1 eV of the edge, that vertical distance falls to zero.", "The remaining notes are on the crystal's structure and ground state.", "Its volume ends 8% smaller and its cell's a ends 6% shorter than in the measured structure from which it began. The calculation leaves out thermal and zero-point expansion."], "on_the_method": {"known_error": "We have no test on crystals of molecules or on bands as narrow as its electrons' and holes', whose masses depend strongly on the functional, and whose real carriers often hop as small polarons."}}, "run_times": {"this_property": ["r²SCAN+rVV10 single point with band energies, 6 runs (64 atoms, 18 k-points): from 9 s (bands at 2 k-points) to 1.8 min (bands at 320 k-points) on 16 vCPUs, summing to 5.9 min.", "BoltzTraP2, band interpolation and Boltzmann transport (64 atoms, 8 bands, 435 irreducible k-points): 6 s on 4 vCPUs (AMD EPYC).", "Together these used 94 vCPU-minutes."]}}